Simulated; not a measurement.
{"formula": "Hg3OCl2", "space_group": "P-1", "property": "effective masses", "method": {"name": "r²SCAN+rVV10 without spin–orbit coupling or phonons, as the bare bands' conductivity masses, averaged over each edge's carriers at 300 K", "program": "The DFT code and BoltzTraP2 26.3.1", "known_error": "In our tests against HSE06 with spin–orbit coupling, r²SCAN's mean masses were 8% off for the electrons of 12 semiconductors and 13% off for the holes of nine, which were mostly too light."}, "notes": ["A carrier's mass is the harmonic mean over directions.", "The distance to the next band is the least at one k-point, among the states within 0.1 eV of the edge.", "Spin–orbit coupling on its heavy atoms can change the masses markedly.", "Coordinates of k are in the reciprocal axes of the conventional cell.", "The remaining notes are on the crystal's structure and ground state.", "The gap in r²SCAN+rVV10 is typically 20 to 30% too narrow, by our tests."], "caution": "Some of these results are doubtful; see the notes after them.", "structure": {"cell": {"a": 5.92, "b": 6.539, "c": 8.798, "alpha": 73, "beta": 86.92, "gamma": 69.63}, "sites": [["Hg", "2i", 0.2141, 0.1089, 0.1342], ["Hg", "2i", 0.2449, 0.7172, 0.8746], ["Hg", "2i", 0.2649, 0.536, 0.3216], ["O", "2i", 0.3755, 0.3966, 0.1449], ["Cl", "2i", 0.1369, 0.7191, 0.5137], ["Cl", "2i", 0.3723, 0.1842, 0.8013]], "relaxed_in": "r²SCAN+rVV10", "starting_structure": "a calculated one from the Alexandria database"}, "values": {"electron_mass_mₑ": 1.4, "electron_masses_by_direction_mₑ": {"at 11° from a": 0.67, "at 20° from [1−10]": 2.1, "at 5° from the normal to the ab plane": 9.1}, "electron_density_of_states_mass_mₑ": 3.2, "effective_density_of_conduction_states_at_300_K_per_cm3": 1.4e+20, "conduction_bottom_at": "near k = (0.48, 0.14, −0.36)", "distance_to_the_next_conduction_band_eV": 0.58, "hole_mass_mₑ": 2.1, "hole_masses_by_direction_mₑ": {"at 10° from [011]": 1.3, "at 22° from the normal to the ac plane": 1.9, "at 12° from a": 7.6}, "hole_density_of_states_mass_mₑ": 3.5, "effective_density_of_valence_states_at_300_K_per_cm3": 1.7e+20, "valence_top_at": "near k = (0.21, 0.11, −0.01)", "distance_to_the_next_valence_band_eV": 0.24}, "ground_state": {"method": "r²SCAN+rVV10", "program": "dft", "energy_above_hull_meV_per_atom": 65, "magnetic_order": "none"}, "notes_on_the_results": {"notes": ["HSE06 puts the conduction bottom near k = (0.48, 0.01, 0.24), so the electrons' masses may differ from these."]}, "run_times": {"this_property": ["r²SCAN+rVV10 single point with band energies, 5 runs (12 atoms, 40 k-points): from 13 s (bands at 281 k-points) to 23 s (bands at 255 k-points) on 16 vCPUs (Intel Xeon), summing to 92 s.", "r²SCAN+rVV10 single point with band energies (12 atoms, 40 k-points, bands at 2 k-points): 16 s on 4 vCPUs (Intel Xeon).", "BoltzTraP2, band interpolation and Boltzmann transport (12 atoms, 3 bands, 595 irreducible k-points): 12 s on 4 vCPUs (AMD EPYC).", "Together these used 26 vCPU-minutes."]}}